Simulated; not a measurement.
{"material": "amorphous Y₀.₇Ta₀.₃O₁.₃₁N₀.₃₃ on monolayer MoS₂", "family": "amorphous insulators on monolayer channels", "design": {"channel": "MoS2", "host": "Y", "guest": "Ta", "share": 0.3, "nitrogen": 0.2}, "what": "one periodic stack of amorphous Y₀.₇Ta₀.₃O₁.₃₁N₀.₃₃ and monolayer MoS₂, with two interfaces", "formula": "Mo12Ta12Y28H8N14O55S24", "method": "A stack is periodic, with one perfect trigonal prismatic sheet of 12 formula units between the two faces of a film of the insulator. The film was melted and quenched alone by the learned potential PET-MAD, with every mass set to 25 u, and four hydrogens on each face, which extra anions balance (two H₂O in an oxide). Restraints kept it within 21 Å, the anions apart, and each hydrogen on an anion near its face. That potential, with D3's dispersion, laid the sheet on the film and set the stack's height. Then r²SCAN+rVV10 relaxed its atoms for up to about eight steps at Γ, and r²SCAN at one other k-point lined up the sheet and the film's middle by the potentials at their atoms. The insulator's edges are medians over 6 cells of the glass alone, which PET-MAD quenched and r²SCAN relaxed. They are from PBE0 with 1/ε∞ of exact exchange, in one snapshot of PET-MAD's zero-point and 300 K vibrations. The sheet is cut from the 2H crystal, as r²SCAN+rVV10 relaxes that. Its edges are the free sheet's in HSE06, each moved as spin–orbit coupling moves r²SCAN's. The code is our DFT code, but for the crystal, the spin–orbit shifts and the glass's ε∞, which are VASP's.", "check_against_measurements": {"summary": "This method failed its check, against 20 barriers for holes by photoemission on MoS₂ and WS₂ of one or more layers. A change of insulator was 1.31 eV off (root mean square), where 0.5 was allowed and predicting no change gives 1.28. The values were 1.0 eV off, and the worst, one each of TiO₂ and ZnO, 2.5 eV. Three changes of channel on silica were 0.95 eV off, against 0.57. Six conduction edges by internal photoemission were from 0.4 eV too low to 1.4 eV too high. These figures are from before hydrogen was tethered to the anions in the melt. The channel's gap, which the barrier for electrons subtracts, is unchecked, as are the density, the permittivity and the bonds.", "properties": {}}, "caveats": ["The barriers rest on the dipoles of the film's faces, which the potential and the assumed amount of hydrogen set, and the standard errors leave that out. The potential feels no long-range field, and nothing keeps a film unpolarised. So a stack's barriers are for the film's middle, between faces whose own can differ by 2 eV. An insulator that is grown on a sheet may meet it quite differently, and its screening of the sheet's gap isn't included.", "A stack has a gap if r²SCAN gives it over 0.3 eV at its one k-point. The others are averaged in, and the mean is unsound if they are the majority.", "By our own rule, a cell is partly crystallised if its cations' strongest Bragg peak is over half a perfect crystal's. Glassy ones have 0.15 to 0.4 of it, and some lie between.", "The hybrid's gaps of these glasses can miss those of real films by about 2 eV either way. Silica's is 9.9 eV against a measured 8.9 (Afanas'ev and Stesmans, 2000).", "The quick quench leaves defects in some films, such as molecules of water, or silicon with under four anions."], "this_stack": {"electron_barrier_ev": 3.329, "hole_barrier_ev": -0.496, "r2scan_gap_at_one_k_point_ev": 0.44}, "mean_of_all_stacks": {"electron_barrier_ev": 3.009, "hole_barrier_ev": -0.177, "percent_with_a_gap": 86.667}, "partly_crystallised": false, "strongest_bragg_peak_of_the_cations": 0.35, "closest_pair_across_without_hydrogen": {"atoms": "S–Y", "angstrom": 2.93}, "hydrogens_on_no_anion": 0, "oxygens_with_two_or_more_hydrogens": 0, "quench_ps": 14.1, "structure_from_learned_potential": {"lattice_angstrom": [[11.0, 0.0, 0.0], [-5.5, 9.526, 0.0], [0.0, 0.0, 25.078]], "sites_fractional": [["Mo", 0.1813, 0.6547, 0.0623], ["S", 0.8463, 0.3198, 0.0006], ["S", 0.8484, 0.3237, 0.1252], ["Mo", 0.3478, 0.9877, 0.063], ["S", 0.0147, 0.6547, 0.0004], ["S", 0.0144, 0.6544, 0.1243], ["Mo", 0.1813, 0.1543, 0.063], ["S", 0.8508, 0.8246, 0.0016], ["S", 0.8481, 0.8194, 0.1251], ["Mo", 0.347, 0.487, 0.062], ["S", 0.0115, 0.1533, 0.0022], ["S", 0.0152, 0.1562, 0.1255], ["Mo", 0.5122, 0.8187, 0.0635], ["S", 0.1796, 0.4871, 0.0001], ["S", 0.1815, 0.4888, 0.1242], ["Mo", 0.5139, 0.3209, 0.0626], ["S", 0.1822, 0.9884, 0.0008], ["S", 0.1811, 0.9879, 0.125], ["Mo", 0.6816, 0.654, 0.0618], ["S", 0.3471, 0.32, 0.0005], ["S", 0.3477, 0.322, 0.1246], ["Mo", 0.8477, 0.9872, 0.0648], ["S", 0.5134, 0.6545, 0.0003], ["S", 0.5161, 0.6528, 0.1232], ["Mo", 0.6809, 0.1559, 0.0639], ["S", 0.3488, 0.8221, 0.0008], ["S", 0.3462, 0.8203, 0.125], ["Mo", 0.8478, 0.4879, 0.0622], ["S", 0.5148, 0.1539, 0.0013], ["S", 0.5132, 0.1554, 0.1254], ["Mo", 0.0161, 0.8216, 0.0628], ["S", 0.6808, 0.4867, 0.0], ["S", 0.6817, 0.4885, 0.1241], ["Mo", 0.0135, 0.3222, 0.063], ["S", 0.6803, 0.9868, 0.0042], ["S", 0.6797, 0.9871, 0.1261], ["O", 0.6653, 0.4958, 0.6745], ["O", 0.9388, 0.9927, 0.3591], ["O", 0.0891, 0.5129, 0.5161], ["O", 0.3859, 0.1854, 0.7066], ["Ta", 0.5154, 0.6841, 0.4104], ["Ta", 0.3884, 0.8572, 0.7924], ["O", 0.2961, 0.7151, 0.8573], ["Ta", 0.9659, 0.5957, 0.5395], ["O", 0.5336, 0.134, 0.4819], ["O", 0.0595, 0.3225, 0.4297], ["Y", 0.521, 0.0944, 0.6851], ["Y", 0.0563, 0.5299, 0.8444], ["N", 0.5104, 0.0448, 0.7737], ["O", 0.5927, 0.921, 0.6905], ["Y", 0.5863, 0.6423, 0.8174], ["N", 0.4238, 0.6462, 0.2367], ["Y", 0.9035, 0.0205, 0.5678], ["O", 0.4309, 0.8455, 0.4904], ["Y", 0.164, 0.0519, 0.3774], ["O", 0.3957, 0.9294, 0.6282], ["O", 0.9708, 0.9861, 0.4819], ["O", 0.5247, 0.8132, 0.5839], ["O", 0.7649, 0.0553, 0.5108], ["Ta", 0.4417, 0.7744, 0.6506], ["O", 0.705, 0.7579, 0.8903], ["O", 0.3255, 0.2246, 0.5152], ["Y", 0.8366, 0.7257, 0.6621], ["N", 0.9113, 0.7099, 0.4978], ["Y", 0.5667, 0.6387, 0.5613], ["N", 0.9376, 0.6199, 0.612], ["Ta", 0.8267, 0.3366, 0.3735], ["O", 0.7719, 0.803, 0.5965], ["Y", 0.7278, 0.4637, 0.7576], ["Y", 0.1644, 0.8207, 0.6248], ["O", 0.3217, 0.5702, 0.4356], ["Y", 0.232, 0.3419, 0.4822], ["N", 0.5103, 0.4115, 0.2655], ["N", 0.0595, 0.8656, 0.6935], ["O", 0.9703, 0.6773, 0.8609], ["O", 0.8643, 0.6334, 0.3619], ["Y", 0.1124, 0.5423, 0.716], ["O", 0.0784, 0.1907, 0.8801], ["O", 0.5315, 0.2044, 0.5834], ["O", 0.3136, 0.7607, 0.7285], ["O", 0.6593, 0.0432, 0.8932], ["O", 0.2619, 0.279, 0.3824], ["Y", 0.9042, 0.2889, 0.491], ["Y", 0.0193, 0.8176, 0.7821], ["Y", 0.4397, 0.4198, 0.6925], ["O", 0.8521, 0.0256, 0.8224], ["O", 0.2392, 0.3166, 0.6535], ["O", 0.7363, 0.7629, 0.3946], ["Y", 0.1965, 0.4355, 0.3637], ["O", 0.5532, 0.3793, 0.4432], ["O", 0.6106, 0.4627, 0.5522], ["O", 0.3756, 0.0954, 0.36], ["O", 0.3414, 0.5093, 0.5403], ["Y", 0.1387, 0.1013, 0.6873], ["O", 0.2489, 0.9165, 0.8075], ["N", 0.1646, 0.7751, 0.5341], ["Ta", 0.8554, 0.2081, 0.6747], ["O", 0.9259, 0.314, 0.8551], ["Ta", 0.8668, 0.7991, 0.3332], ["Y", 0.0871, 0.6785, 0.3455], ["Y", 0.7471, 0.9243, 0.7498], ["O", 0.7245, 0.2891, 0.7014], ["O", 0.5944, 0.6624, 0.4739], ["O", 0.7217, 0.1447, 0.6175], ["O", 0.9963, 0.4361, 0.3347], ["Ta", 0.5114, 0.2842, 0.5149], ["O", 0.6758, 0.3216, 0.3387], ["N", 0.1428, 0.4264, 0.7835], ["Y", 0.422, 0.9766, 0.4187], ["O", 0.5619, 0.8693, 0.3971], ["O", 0.971, 0.5799, 0.7667], ["O", 0.6191, 0.3086, 0.8186], ["Y", 0.8176, 0.9989, 0.9041], ["O", 0.496, 0.4406, 0.7757], ["Y", 0.7327, 0.3856, 0.6171], ["O", 0.5412, 0.8034, 0.7953], ["Y", 0.56, 0.0193, 0.5515], ["O", 0.2367, 0.6471, 0.6376], ["O", 0.8566, 0.4428, 0.434], ["N", 0.2077, 0.7456, 0.4201], ["N", 0.7711, 0.7294, 0.7596], ["Ta", 0.2493, 0.6911, 0.4833], ["Ta", 0.5511, 0.5964, 0.2773], ["Ta", 0.0786, 0.8974, 0.506], ["O", 0.8167, 0.3971, 0.5372], ["O", 0.4726, 0.6181, 0.6554], ["Y", 0.4792, 0.3233, 0.3559], ["O", 0.0657, 0.8605, 0.3203], ["O", 0.7786, 0.1637, 0.4036], ["O", 0.2128, 0.9809, 0.4505], ["Y", 0.7116, 0.1739, 0.8273], ["N", 0.9886, 0.382, 0.6527], ["O", 0.0904, 0.9658, 0.5773], ["O", 0.9223, 0.0739, 0.6614], ["Y", 0.7483, 0.5832, 0.4396], ["Y", 0.3845, 0.1683, 0.7928], ["Ta", 0.0398, 0.2298, 0.8037], ["O", 0.2617, 0.6471, 0.322], ["O", 0.8697, 0.1832, 0.7517], ["O", 0.0542, 0.2523, 0.5428], ["Y", 0.8024, 0.9832, 0.4274], ["N", 0.1356, 0.1375, 0.7739], ["Y", 0.1774, 0.4284, 0.5995], ["N", 0.4828, 0.5601, 0.3508], ["N", 0.7437, 0.7391, 0.2747], ["H", 0.5375, 0.3602, 0.2388], ["H", 0.3448, 0.5769, 0.2129], ["H", 0.3226, 0.662, 0.2912], ["H", 0.4626, 0.7433, 0.2207], ["H", 0.9676, 0.7092, 0.8964], ["H", 0.1047, 0.2651, 0.9056], ["H", 0.709, 0.7091, 0.9215], ["H", 0.3227, 0.7582, 0.8922]]}, "structure_after_r2scan": {"lattice_angstrom": [[11.0, 0.0, 0.0], [-5.5, 9.526, 0.0], [0.0, 0.0, 25.078]], "sites_fractional": [["Mo", 0.1816, 0.5825, 0.0656], ["S", 0.8477, 0.2479, 0.0039], ["S", 0.8488, 0.2503, 0.1289], ["Mo", 0.3494, 0.9174, 0.0654], ["S", 0.0153, 0.5823, 0.0032], ["S", 0.0155, 0.5826, 0.1281], ["Mo", 0.1822, 0.0825, 0.0658], ["S", 0.85, 0.7501, 0.004], ["S", 0.8492, 0.7475, 0.1288], ["Mo", 0.3491, 0.4155, 0.0657], ["S", 0.013, 0.0814, 0.0046], ["S", 0.0162, 0.083, 0.1287], ["Mo", 0.5144, 0.7468, 0.0665], ["S", 0.1812, 0.4152, 0.0037], ["S", 0.1828, 0.4167, 0.1283], ["Mo", 0.5153, 0.2492, 0.0658], ["S", 0.1824, 0.9164, 0.0031], ["S", 0.1827, 0.9165, 0.128], ["Mo", 0.6821, 0.5823, 0.0656], ["S", 0.3487, 0.2488, 0.0033], ["S", 0.3487, 0.249, 0.1282], ["Mo", 0.8482, 0.9145, 0.0675], ["S", 0.5151, 0.5818, 0.0033], ["S", 0.516, 0.5806, 0.1282], ["Mo", 0.6818, 0.083, 0.0669], ["S", 0.3493, 0.7494, 0.0034], ["S", 0.3473, 0.7502, 0.1271], ["Mo", 0.8489, 0.4158, 0.0658], ["S", 0.5176, 0.0836, 0.0035], ["S", 0.5144, 0.0832, 0.1286], ["Mo", 0.0163, 0.7495, 0.0658], ["S", 0.6822, 0.4158, 0.0033], ["S", 0.6819, 0.4159, 0.1281], ["Mo", 0.0146, 0.2495, 0.0665], ["S", 0.6808, 0.9148, 0.0062], ["S", 0.6804, 0.9141, 0.1295], ["O", 0.6639, 0.5184, 0.6739], ["O", 0.9374, 0.0131, 0.3566], ["O", 0.09, 0.5334, 0.5162], ["O", 0.3861, 0.2073, 0.7084], ["Ta", 0.5177, 0.706, 0.4093], ["Ta", 0.3825, 0.8741, 0.7911], ["O", 0.2844, 0.7357, 0.8571], ["Ta", 0.9683, 0.6183, 0.5398], ["O", 0.5355, 0.1575, 0.4805], ["O", 0.0584, 0.3468, 0.4288], ["Y", 0.5192, 0.1131, 0.6844], ["Y", 0.0475, 0.5571, 0.8406], ["N", 0.5115, 0.0621, 0.7757], ["O", 0.5854, 0.9382, 0.6903], ["Y", 0.5938, 0.6666, 0.8172], ["N", 0.451, 0.6896, 0.2351], ["Y", 0.9068, 0.0412, 0.5657], ["O", 0.43, 0.8674, 0.489], ["Y", 0.1615, 0.0731, 0.3788], ["O", 0.3955, 0.9515, 0.6259], ["O", 0.9789, 0.0109, 0.4769], ["O", 0.5236, 0.8341, 0.582], ["O", 0.7664, 0.0749, 0.5097], ["Ta", 0.4377, 0.7942, 0.6478], ["O", 0.7289, 0.7773, 0.8909], ["O", 0.322, 0.2422, 0.5139], ["Y", 0.8342, 0.7491, 0.6616], ["N", 0.9121, 0.7314, 0.4981], ["Y", 0.5678, 0.6611, 0.5597], ["N", 0.9375, 0.6438, 0.6119], ["Ta", 0.8244, 0.3568, 0.3733], ["O", 0.7715, 0.8251, 0.5952], ["Y", 0.7215, 0.4765, 0.7563], ["Y", 0.1637, 0.8467, 0.6233], ["O", 0.325, 0.5883, 0.4336], ["Y", 0.232, 0.3628, 0.4799], ["N", 0.5086, 0.4302, 0.2622], ["N", 0.0589, 0.8895, 0.6927], ["O", 0.9622, 0.706, 0.8628], ["O", 0.867, 0.6557, 0.3619], ["Y", 0.1033, 0.5671, 0.7121], ["O", 0.0574, 0.2106, 0.8813], ["O", 0.5291, 0.2253, 0.5822], ["O", 0.3085, 0.7834, 0.7263], ["O", 0.6726, 0.0695, 0.9058], ["O", 0.2598, 0.3002, 0.3829], ["Y", 0.9039, 0.3102, 0.4905], ["Y", 0.0157, 0.8424, 0.7796], ["Y", 0.4401, 0.4438, 0.6923], ["O", 0.8279, 0.0555, 0.8233], ["O", 0.2412, 0.3379, 0.6524], ["O", 0.7374, 0.7837, 0.3929], ["Y", 0.1953, 0.4565, 0.3623], ["O", 0.5492, 0.4024, 0.4423], ["O", 0.6095, 0.4834, 0.5504], ["O", 0.372, 0.1164, 0.3594], ["O", 0.3415, 0.5339, 0.5378], ["Y", 0.1365, 0.1254, 0.6872], ["O", 0.2466, 0.9396, 0.8071], ["N", 0.165, 0.7958, 0.5324], ["Ta", 0.8541, 0.2298, 0.6722], ["O", 0.9189, 0.3433, 0.8545], ["Ta", 0.8692, 0.8202, 0.3324], ["Y", 0.0873, 0.6977, 0.3433], ["Y", 0.7395, 0.9488, 0.7487], ["O", 0.7206, 0.3093, 0.7002], ["O", 0.6009, 0.6924, 0.4733], ["O", 0.7158, 0.1634, 0.6172], ["O", 0.9932, 0.4569, 0.3342], ["Ta", 0.5085, 0.3039, 0.5135], ["O", 0.6732, 0.3418, 0.3383], ["N", 0.1313, 0.45, 0.7811], ["Y", 0.4199, 0.9969, 0.4176], ["O", 0.5586, 0.8881, 0.3941], ["O", 0.9628, 0.6039, 0.766], ["O", 0.6154, 0.3245, 0.8195], ["Y", 0.8247, 0.0147, 0.9035], ["O", 0.5014, 0.4656, 0.7756], ["Y", 0.7298, 0.4076, 0.6156], ["O", 0.5324, 0.8177, 0.7971], ["Y", 0.5604, 0.0407, 0.55], ["O", 0.2339, 0.6682, 0.6358], ["O", 0.8525, 0.4617, 0.4339], ["N", 0.2091, 0.7575, 0.4176], ["N", 0.7711, 0.7591, 0.7588], ["Ta", 0.2502, 0.7092, 0.4823], ["Ta", 0.5583, 0.6176, 0.2766], ["Ta", 0.0808, 0.9172, 0.5043], ["O", 0.8184, 0.4194, 0.5371], ["O", 0.4692, 0.6382, 0.6535], ["Y", 0.4768, 0.3439, 0.3552], ["O", 0.0682, 0.8824, 0.3207], ["O", 0.7774, 0.1838, 0.4035], ["O", 0.217, 0.9973, 0.4491], ["Y", 0.7042, 0.187, 0.8347], ["N", 0.9859, 0.4029, 0.6496], ["O", 0.0893, 0.9865, 0.5751], ["O", 0.9219, 0.0968, 0.6589], ["Y", 0.7487, 0.6054, 0.4397], ["Y", 0.3866, 0.1856, 0.7935], ["Ta", 0.0284, 0.2543, 0.8015], ["O", 0.2485, 0.6516, 0.3118], ["O", 0.8653, 0.2048, 0.7493], ["O", 0.055, 0.2731, 0.5414], ["Y", 0.8027, 0.0041, 0.4262], ["N", 0.1176, 0.1544, 0.7744], ["Y", 0.1787, 0.4493, 0.5978], ["N", 0.4856, 0.5814, 0.3491], ["N", 0.7502, 0.7569, 0.2719], ["H", 0.5499, 0.3789, 0.242], ["H", 0.354, 0.6325, 0.219], ["H", 0.339, 0.7005, 0.294], ["H", 0.4994, 0.7877, 0.2195], ["H", 0.9796, 0.7484, 0.8978], ["H", 0.0653, 0.2869, 0.9029], ["H", 0.7863, 0.7365, 0.9009], ["H", 0.3036, 0.7809, 0.8915]]}, "definitions": "The barrier for holes is the channel's valence edge less the insulator's, and that for electrons is the insulator's conduction edge less the channel's. By our own rule, the glass's valence edge passes over one filled level for every 20 anions, which in oxides usually puts it 0.2 to 0.7 eV under the highest, and with nitrogen can put it further. Its conduction edge passes over up to as many empty levels that are spread over fewer than ten atoms.", "run_times": ["r²SCAN and HSE06 on the channel in our DFT code, 2 runs (3 to 12 atoms): 8 to 30 s each on 16 vCPUs (AMD EPYC, Intel Xeon).", "melt, quench and vibrations of the glass with PET-MAD, 6 runs (95 atoms): 1,697 to 2,143 s each on 4 vCPUs (AMD EPYC).", "r²SCAN relaxation of the glass in our DFT code, 6 runs (95 atoms): 144 to 539 s each on 16 vCPUs (AMD EPYC, Intel Xeon).", "levels of the glass in our DFT code, once with HSE06 and twice with dielectric-dependent PBE0, 6 runs (95 atoms): 181 to 455 s each on 16 vCPUs (AMD EPYC, Intel Xeon).", "melt and quench of the film with PET-MAD, 16 runs (117 atoms): 1,217 to 2,464 s each on 4 vCPUs (AMD EPYC).", "relaxation of the sheet on the film with PET-MAD and D3, 16 runs (153 atoms): 369 to 781 s each on 4 vCPUs (AMD EPYC).", "r²SCAN+rVV10 relaxation of the stack in our DFT code, 15 runs (153 atoms): 61 to 150 s each on 16 vCPUs (AMD EPYC, Intel Xeon).", "r²SCAN+rVV10 relaxation of the stack in our DFT code, with no result as it stopped with an error, 2 runs: 111 to 113 s each on 16 vCPUs (AMD EPYC)."]}